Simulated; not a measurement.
{"formula": "La3Pd2Cu9", "space_group": "Immm", "property": "electric field gradients and quadrupole couplings", "method": {"name": "r²SCAN", "program": "our DFT code", "known_error": "In our tests on 74 crystals, 83 quadrupole couplings of various elements lay typically 10% from the measured ones, and within 25% four times in five, though small ones can be far off."}, "notes": ["The gradients are for atoms at rest. Vzz is the tensor's principal value of largest size. A coupling is the size of eQVzz/h, for the isotope's tabulated quadrupole moment Q (Stone, IAEA, INDC(NDS)-0833, 2021). A site's number counts its element's sites in the structure's order.", "The gradient at Pd is what is left of large parts that cancel. In our repeats of gradients over 0.3 × 10²¹ V/m² that passed our other checks, our DFT code's and VASP's sizes differed by over a quarter at 3 of 36 sites of Pd and 12 of 55 of Pt."], "caution": "Some of these results are doubtful; see the notes after them.", "structure": {"cell": {"a": 4.237, "b": 8.953, "c": 12.708}, "sites": [["La", "2a", 0, 0, 0], ["La", "4i", 0, 0, 0.3052], ["Pd", "4h", 0, 0.1985, 0.5], ["Cu", "2d", 0.5, 0, 0.5], ["Cu", "8l", 0, 0.2779, 0.1219], ["Cu", "8l", 0, 0.3523, 0.324]], "relaxed_in": "r²SCAN", "starting_structure": "a calculated one from the Alexandria database"}, "values": {"sites": {"La1": {"Vzz_1e21_V_per_m2": -5.57, "asymmetry": 0.99, "isotope": "139La", "quadrupole_coupling_size_MHz": 27.7, "highest_NQR_line_MHz": 5.32}, "La2": {"Vzz_1e21_V_per_m2": -4.08, "asymmetry": 0.07, "isotope": "139La", "quadrupole_coupling_size_MHz": 20.3, "highest_NQR_line_MHz": 4.35}, "Pd": {"Vzz_1e21_V_per_m2": -4.07, "asymmetry": 0.53, "isotope": "105Pd", "quadrupole_coupling_size_MHz": 64.9, "highest_NQR_line_MHz": 18.6}, "Cu1": {"Vzz_1e21_V_per_m2": 4.76, "asymmetry": 0.76, "Vzz_axis": "along c", "isotope": "63Cu", "quadrupole_coupling_size_MHz": 25.3, "highest_NQR_line_MHz": 13.8}, "Cu2": {"Vzz_1e21_V_per_m2": 6.56, "asymmetry": 0.06, "Vzz_axis": "at 71° to its shortest bond (to Cu)", "isotope": "63Cu", "quadrupole_coupling_size_MHz": 34.9, "highest_NQR_line_MHz": 17.4}, "Cu3": {"Vzz_1e21_V_per_m2": -1.41, "asymmetry": 0.93, "Vzz_axis": "at 58° to its shortest bond (to Cu)", "isotope": "63Cu", "quadrupole_coupling_size_MHz": 7.52, "highest_NQR_line_MHz": 4.27}}}, "ground_state": {"method": "r²SCAN", "program": "our DFT code", "energy_above_hull_meV_per_atom": 59, "magnetic_order": "none"}, "notes_on_the_results": {"notes": ["By Löwdin's projections, Cu1's d orbitals hold 9.78 electrons, and dxy + dx²−y² − (dxz + dyz)/2 − dz² is +0.02, with z along the axis of Vzz; Cu2's d orbitals hold 9.74 electrons, and dxy + dx²−y² − (dxz + dyz)/2 − dz² is +0.02, with z along the axis of Vzz; Cu3's d orbitals hold 9.74 electrons, and dxy + dx²−y² − (dxz + dyz)/2 − dz² is 0.00, with z along the axis of Vzz. These counts move charge from anions to cations, so they compare only between sites with like neighbours, and to about 0.03 electron. A positive imbalance makes Vzz more positive, but uneven p orbitals, which aren't counted, often outweigh it.", "At La1, La2 and Pd, a coarser mesh of k-points may change the gradient by up to a quarter, or by 0.04 × 10²¹ V/m² where it is small.", "Where the asymmetry is near 1, Vzz's sign and axis say little."]}, "run_times": {"this_property": ["Our DFT code, r²SCAN single point with electric field gradients, 2 runs (14 atoms): 24 s (768 k-points) and 28 s (400 k-points) on 16 vCPUs.", "Our DFT code, r²SCAN single point (14 atoms, 400 k-points): 44 s on 16 vCPUs (Intel Xeon).", "Together these used 26 vCPU-minutes."]}}